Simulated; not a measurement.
{"film": "amorphous In–Ga–Zn oxide (In:Ga:Zn = 1:2:1)", "defect": "one added H", "method": "Plane-wave PAW DFT in VASP 6.6.1, with the potentials In_d, Ga_d_GW, Zn, O and H, at 450 eV, in a periodic amorphous cell of about 72 metal atoms, made self-consistent at the one k-point (¼, ¼, ¼). Each run begins with a rough one in PBEsol, which in a charged cell gives a BRMIX warning, as it starts from neutral atoms. Every run is a single point at a structure that r²SCAN relaxed in our DFT code, in a cell that a learned potential had quenched. A defect's structure is a minimum from a search about one site. It needn't be the lowest there, nor its charge the stable one. The cell has one defect for about 100 O, and a uniform background cancels any charge. Its O are matched to the perfect film's by the least movement, which also names any vacant site, and a distance from the defect is from the nearest of that site and its H. r²SCAN and LAK are meta-GGAs, and HSE06 is a screened hybrid. A shift is a core electron's binding energy, as XPS sees it, less its element's mean in the perfect cell. An initial-state shift has no hole, and is that of the depth of r²SCAN's 1s level, for the metals too. A shift with the hole comes from the cost in total energy of taking an electron from one atom's O 1s, In 3d, Ga 2p or Zn 2p shell and out of the cell, while the valence electrons relax, without spin, and the atoms and the other core electrons are held. That cost less the 1s level's depth is set against its mean over eight O, or two atoms of that metal, drawn at random from the perfect cell, and the difference is added to the initial-state shift. A defect's cell is aligned with the perfect one on the levels of the half of the atoms that lie furthest from the defect. The atoms described are any hydroxyl's O, the nearest metal to any H on metal and, where electrons are trapped, the nearby metal or pair of metals whose spheres gain most s electrons in r²SCAN. Beside an H, those must also match the metals that hold the electrons in our DFT code. If that leaves no O or no metal, the most changed one is added, which is that within 4 Å whose 1s level the defect moves most, up or down. In, Ga and Zn count as bonded to O within 2.65, 2.35 and 2.5 Å, and to H within 2.45, 2.2 and 2.25, and H to O within 1.3.", "film's_making": "The film is modelled by 8 cubic, periodic and stoichiometric cells of 171 atoms, with no surface and no hydrogen of their own. A learned potential cooled each from a melt, at 10 K/ps from 1,900 to 700 K, at no pressure. r²SCAN relaxed the cells to zero pressure, though a cube keeps a shear stress of about 1 GPa, and aged them: it put a vacancy (neutral, and +2) or a proton at each O, or a hydride beside each metal atom, relaxed, undid that and relaxed again, and kept any form that was over 0.04 eV lower with no O–O or metal–metal bond. A wider search can still find lower ones. A sputtered or ALD film isn't made so, and its structure may differ.", "known_errors": "An initial-state shift can have the wrong sign beside a defect: in our first 450 or so defects, r²SCAN's hole added 0.4 to 1.0 eV at a hydroxyl, and took 0.3 to 1.0 eV from a metal with trapped electrons, 0.2 ± 0.1 from a hydride's metal and 0.1 ± 0.2 from an O beside a vacancy. Beside a charged defect that was alone, with no free carriers, the shifts would be roughly 0.2 eV higher for each positive charge and lower for each negative one, which can be 100% of them, and that isn't added. The few drawn atoms leave the zero of the shifts with a hole unsure by about 0.04 eV, or 8% of a shift of 0.5 eV. In five defects' cells, a cutoff of 600 eV or four k-points moved r²SCAN's shifts by at most 0.01 eV, or 2% of their mean size. Between gases, such shifts were within about 5% of those of PySCF with all electrons, though each metal had only two or three gases. No larger cell was tried, and no second code has repeated a film.", "lab_check": "Against hydroxyls' measured O 1s shifts in eight crystalline hydroxides and oxyhydroxides, r²SCAN's were 14% (0.16 eV) off on average, mostly too small, which passes our bar of 25%. LAK's and HSE06's were 12% off. In amorphous InGaZnO₄, ZnGa₂O₄ and ZnAl₂O₄, seven separations of O 1s from a metal's line, less the same in that metal's own oxide, were 92% (0.23 eV) off in r²SCAN, which misses that bar, though the sources themselves scatter by 0.1 to 0.3 eV. The shifts of metal–metal bonds in GaSe and InSe had the right sign and were 33% too small, but are too few for a test. No shift at a vacancy or a hydride was checked.", "series": "XPS shifts: added H atoms in amorphous In–Ga–Zn oxide (In:Ga:Zn = 1:2:1)", "cell": {"name": "cell 4, site 84", "atoms_with_no_defect": "In18 Ga36 Zn18 O99", "side_Å": 12.97, "film's_density_g/cm³": 5.66}, "charge": "+1", "hydrogen_is": "a hydroxyl", "atoms_within_4_Å_of_the_defect_or_described_below,_by_their_numbers_in_this_cell,_xyz_in_Å": "H 171: 0.00 0.00 0.00; O 101: 0.72 -0.36 0.59; O 80: -1.39 0.52 -0.72; In 1: -0.41 -0.58 2.38; Ga 43: 2.53 -0.20 0.12; In 16: -0.27 1.60 -2.02; O 164: -2.01 0.65 1.98; O 116: 0.38 2.88 -0.43; O 111: 0.39 -0.35 -2.94; Ga 23: -2.64 1.40 0.40; Ga 34: -0.22 -2.00 -2.25; O 168: -1.92 -2.01 -1.53; O 84: 0.98 -2.97 -1.22; O 103: -1.43 -2.40 1.87; O 87: 2.83 -0.92 -1.60; O 106: 3.01 1.52 0.23; Ga 28: -2.87 -0.43 -1.87; O 85: 1.77 1.88 -2.66; Zn 64: -2.24 -2.96 0.20; O 112: 1.20 -1.72 3.22; Ga 49: 2.45 0.18 -3.06; O 169: 3.47 -1.56 0.99", "about_this_form": ["The film doesn't go back once this defect is undone, so its changes include a lasting rearrangement."], "atoms": [{"line": "O 1s of atom 101", "is": "a hydroxyl's O", "neighbours_(and_how_many_O_each_metal_has)": "Ga at 1.87 Å (4 O), In at 2.13 Å (5 O); H at 1.001 Å", "from_the_defect_Å": 1.0, "in_the_perfect_film": "Ga at 1.86 Å (4 O), Ga at 1.91 Å (4 O), In at 2.14 Å (5 O)", "moved_from_there_Å": 0.35, "initial-state_shift_in_r²SCAN_eV": 0.59, "of_which_the_change_from_the_perfect_film_eV": 0.36, "shift_with_the_hole_eV": {"r²SCAN": 1.27, "LAK": 1.4, "HSE06": 1.29}}, {"line": "In 3d of atom 16", "is": "the most changed metal within 4 Å", "neighbours": "O at 2.03, 2.12, 2.14, 2.16, 2.26 and 2.59 Å; nearest metal Ga at 3.24 Å", "from_the_defect_Å": 2.59, "in_the_perfect_film": "O at 2.01, 2.11, 2.11, 2.15 and 2.23 Å; nearest metal Ga at 3.09 Å", "moved_from_there_Å": 0.11, "initial-state_shift_in_r²SCAN_eV": 0.1, "of_which_the_change_from_the_perfect_film_eV": 0.15, "shift_with_the_hole_eV": {"r²SCAN": 0.1, "LAK": 0.08, "HSE06": 0.09}}], "other_atoms_within_4_Å": {"columns": "the atom (and its neighbours), its distance from the defect in Å, its initial-state shift in r²SCAN, and the change in that from the perfect film, in eV", "rows": ["O 80 (InGa2) 1.65 -0.30 0.12", "In 1 (5 O) 2.49 -0.01 -0.13", "Ga 43 (4 O) 2.54 0.25 0.09", "O 164 (In2Ga) 2.89 -0.17 -0.05", "O 116 (In2Ga) 2.94 -0.39 -0.07", "O 111 (In2Ga2) 2.99 0.46 0.18", "Ga 23 (5 O) 3.01 -0.32 -0.04", "Ga 34 (4 O) 3.02 0.49 0.11", "O 168 (Ga2Zn) 3.17 0.34 0.19", "O 84 (Ga3) 3.35 0.68 0.35", "O 103 (InGaZn) 3.36 -0.10 0.02", "O 87 (Ga3) 3.38 0.69 0.07", "O 106 (InGa2) 3.38 -0.57 -0.09", "Ga 28 (5 O) 3.45 0.08 0.12", "O 85 (In3Ga) 3.71 0.32 0.04", "Zn 64 (4 O) 3.72 -0.22 0.09", "O 112 (InGa2) 3.84 -0.21 -0.04", "Ga 49 (5 O) 3.93 0.22 -0.01", "O 169 (Ga3) 3.93 0.54 0.06"]}, "initial-state_shifts_in_r²SCAN_of_the_cell's_98_O_other_than_a_hydroxyl's": {"mean_change_from_the_perfect_film_of_the_12_within_4_Å_eV": 0.07, "greatest_eV": {"here": 0.73, "at_the_same_sites_in_the_perfect_film": 0.71}, "number_over_+0.8_eV": {"here": 0, "at_the_same_sites_in_the_perfect_film": 0}}, "rough_addition_to_the_shifts_beside_the_defect_if_it_were_alone,_with_no_background_or_free_carriers,_as_a_point_charge_in_the_film's_calculated_static_permittivity_eV": 0.21, "mean_seconds_for_one_hole_on_16_vCPUs,_with_the_last_two_starting_from_r²SCAN's_orbitals": {"the start in PBEsol": 284, "r²SCAN": 491, "LAK": 562, "HSE06": 2890}, "run_times": ["r²SCAN ground state, with core levels and field gradients, in VASP, 2 runs (171 to 172 atoms): 949 to 1,137 s each on 16 vCPUs (AMD EPYC).", "single points with a core hole in r²SCAN, then LAK, then HSE06, in VASP, 2 runs (172 atoms): 3,754 to 4,702 s each on 16 vCPUs (AMD EPYC, Intel Xeon).", "LAK ground state, with core levels and field gradients, in VASP (172 atoms): 1,137 s on 16 vCPUs (AMD EPYC).", "HSE06 ground state, with core levels and field gradients, in VASP (172 atoms): 4,243 s on 16 vCPUs (AMD EPYC)."]}